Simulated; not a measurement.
{"film": "amorphous InGaZnO₄ of low density (4.75 g/cm³)", "defect": "one added H", "method": "Plane-wave PAW DFT in VASP 6.6.1, with the potentials In_d, Ga_d_GW, Zn, O and H, at 450 eV, in a periodic amorphous cell of about 72 metal atoms, made self-consistent at the one k-point (¼, ¼, ¼). Each run begins with a rough one in PBEsol, which in a charged cell gives a BRMIX warning, as it starts from neutral atoms. Every run is a single point at a structure that r²SCAN relaxed in our DFT code, in a cell that a learned potential had quenched. A defect's structure is a minimum from a search about one site. It needn't be the lowest there, nor its charge the stable one. The cell has one defect for about 100 O, and a uniform background cancels any charge. Its O are matched to the perfect film's by the least movement, which also names any vacant site, and a distance from the defect is from the nearest of that site and its H. The O K edge is the absorption of X-rays by one O's 1s electron, in the dipole approximation, as the mean of three polarisations. The cell is made self-consistent, without spin, with a whole 1s electron or half of one taken from that O and from the cell, in the meta-GGA r²SCAN or LAK. With that density held, the empty levels are found at four special k-points. A line's energy is its level, plus the cost in total energy of the whole hole in the same functional, plus one constant for each method, which puts crystalline ZnO's highest peak at 537.6 eV, the median of seven published spectra, which span 1.1 eV. Lines are Gaussians, 1 eV wide at half height, and there are no vibrations or excitations of a second electron. Everything is for 528 to 548 eV. The edge is where the cross-section first reaches 0.25 Mb, the mean energy is weighted by it, and a peak is a maximum that stands out by 3% of the highest. An initial-state shift is the depth of r²SCAN's 1s level with no hole, less the mean in the perfect cell. For that, the levels of the half of the atoms that lie furthest from the defect are aligned with the perfect cell's. The O is the hydroxyl's, or at a vacancy the one within 4 Å whose level the vacancy changes most, up or down. It's compared with the O at the same site of the perfect film. A film's spectrum would be the mean over all its O. The initial-state shifts aren't corrected for the charged defect's periodic images or background. In, Ga and Zn count as bonded to O within 2.65, 2.35 and 2.5 Å, and to H within 2.45, 2.2 and 2.25, and H to O within 1.3.", "film's_making": "The film is modelled by 8 cubic, periodic and stoichiometric cells of 168 atoms, with no surface and no hydrogen of their own. A learned potential cooled each from a melt, at 10 K/ps from 1,900 to 700 K, in a swollen box that it then released, which left it less dense, with wider voids. r²SCAN relaxed the cells to zero pressure, though a cube keeps a shear stress of about 1 GPa, and aged them: it put a vacancy (neutral, and +2) or a proton at each O, or a hydride beside each metal atom, relaxed, undid that and relaxed again, and kept any form that was over 0.04 eV lower with no O–O or metal–metal bond. A wider search can still find lower ones. A sputtered or ALD film isn't made so, and its structure may differ.", "known_errors": "At three sites in r²SCAN with a whole hole, a 3×3×3 mesh in place of the four k-points changed the cross-section by 1% on average, and moved the edge and peaks by at most 0.1 eV, though a faint peak can come or go. No larger cell was tried, and no second code has repeated a spectrum.", "lab_check": "Six measured peaks of crystalline β-Ga₂O₃, In₂O₃ and Mg(OH)₂ were compared with our nearest ones. On the scale that we had fixed beforehand, from the highest peaks of ZnO and MgO, r²SCAN's with a whole hole were 1.0 eV off on average, or 30% of the peaks' spacing, which misses our bar of 15%. That matched different peaks of MgO, so after seeing the spectra we set the scale here on ZnO alone. On it the miss is 0.5 eV (15%) with a whole hole in either functional, which is no fresh test. Half a hole does as well on the oxides, but gives no separate first peak in the hydroxide. The heights weren't checked, and we found no measured spectrum of a film like these or of a defect.", "series": "O K edges: added H atoms in amorphous InGaZnO₄ of low density (4.75 g/cm³)", "cell": {"name": "cell 1, site 149", "atoms_with_no_defect": "In24 Ga24 Zn24 O96", "side_Å": 13.92, "film's_density_g/cm³": 4.75}, "charge": "+1", "hydrogen_is": "a hydroxyl", "atoms_within_4_Å_of_the_defect_or_described_below,_by_their_numbers_in_this_cell,_xyz_in_Å": "H 168: 0.00 0.00 0.00; O 153: -0.33 -0.91 -0.12; O 81: 0.07 1.81 -0.81; In 17: -2.41 -0.82 0.30; In 1: 0.16 0.60 -2.53; In 10: 1.09 -2.64 0.76; Ga 39: -0.89 2.90 0.31; O 149: -1.56 2.10 1.80; O 125: 0.11 -2.15 2.47; Zn 67: -0.98 -2.48 -2.01; O 89: 2.68 -1.93 -0.54; O 156: 0.67 -1.66 -2.86; O 111: 2.24 0.47 -2.60; O 145: -1.75 0.14 -3.01; O 113: -3.46 0.73 -0.45; Ga 45: 2.44 -1.33 -2.24; O 106: -0.03 -3.73 -0.68; O 133: -3.15 -0.08 2.25; Zn 51: 1.05 3.45 -1.43; O 138: -2.88 -2.16 -1.52", "O": "atom 153", "is": "a hydroxyl's O", "neighbours_(and_how_many_O_each_metal_has)": "In at 2.12 Å (5 O), In at 2.40 Å (5 O); H at 0.979 Å", "from_the_defect_Å": 0.98, "in_the_perfect_film": "In at 2.07 Å (5 O), Zn at 2.13 Å (5 O), In at 2.22 Å (5 O), In at 2.27 Å (5 O)", "moved_from_there_Å": 0.38, "initial-state_shift_in_r²SCAN_eV": 0.91, "of_which_the_change_from_the_perfect_film_eV": 0.92, "absorption_in_the_perfect_film": {"cross-section_in_Mb_at_every_0.5_eV_from_528_eV": {"r²SCAN, whole hole": "0.00 0.00 0.00 0.00 0.01 0.08 0.20 0.39 0.65 0.88 0.89 0.82 0.73 0.72 0.71 0.65 0.67 0.64 0.62 0.70 0.81 0.76 0.64 0.56 0.48 0.40 0.36 0.38 0.41 0.42 0.43 0.39 0.36 0.37 0.40 0.42 0.41 0.38 0.36 0.34 0.31", "r²SCAN, half a hole": "0.00 0.00 0.00 0.00 0.03 0.10 0.22 0.38 0.64 0.91 1.03 0.98 0.80 0.78 0.76 0.76 0.76 0.70 0.75 0.94 1.04 0.99 0.85 0.69 0.57 0.48 0.48 0.50 0.50 0.52 0.49 0.44 0.43 0.45 0.48 0.50 0.47 0.45 0.41 0.36 0.34", "LAK, whole hole": "0.00 0.00 0.00 0.00 0.03 0.11 0.24 0.43 0.68 0.83 0.82 0.77 0.74 0.76 0.69 0.64 0.64 0.59 0.60 0.70 0.77 0.71 0.61 0.52 0.43 0.36 0.35 0.39 0.41 0.42 0.42 0.38 0.36 0.38 0.40 0.41 0.39 0.37 0.34 0.31 0.30"}, "peaks_in_eV_(and_Mb)": {"r²SCAN, whole hole": "532.7 (0.91), 538.1 (0.82), 542.9 (0.43), 545.7 (0.42)", "r²SCAN, half a hole": "533.1 (1.04), 538.0 (1.04), 542.5 (0.52), 545.4 (0.50)", "LAK, whole hole": "532.6 (0.84), 538.0 (0.77), 542.8 (0.42), 545.5 (0.41)"}, "edge_eV": {"r²SCAN, whole hole": 531.14, "r²SCAN, half a hole": 531.12, "LAK, whole hole": 531.02}, "mean_energy_eV": {"r²SCAN, whole hole": 538.28, "r²SCAN, half a hole": 538.42, "LAK, whole hole": 538.22}}, "absorption_with_the_defect": {"cross-section_in_Mb_at_every_0.5_eV_from_528_eV": {"r²SCAN, whole hole": "0.00 0.00 0.00 0.00 0.00 0.00 0.00 0.01 0.07 0.18 0.33 0.56 0.79 0.83 0.85 1.04 1.25 1.09 0.86 0.88 0.91 0.92 0.85 0.74 0.64 0.56 0.49 0.43 0.36 0.32 0.32 0.32 0.34 0.36 0.37 0.36 0.37 0.39 0.39 0.42 0.44", "r²SCAN, half a hole": "0.00 0.00 0.00 0.00 0.00 0.00 0.00 0.02 0.06 0.16 0.31 0.52 0.72 0.79 0.79 0.75 0.77 0.79 0.85 0.90 0.92 1.04 1.17 1.11 1.04 0.97 0.77 0.59 0.50 0.46 0.45 0.43 0.43 0.42 0.41 0.43 0.46 0.45 0.44 0.46 0.47", "LAK, whole hole": "0.00 0.00 0.00 0.00 0.00 0.00 0.00 0.01 0.08 0.18 0.32 0.56 0.81 0.89 0.96 1.15 1.20 0.96 0.77 0.80 0.88 0.90 0.80 0.70 0.63 0.57 0.50 0.43 0.35 0.31 0.32 0.34 0.35 0.36 0.36 0.36 0.37 0.40 0.40 0.41 0.42"}, "peaks_in_eV_(and_Mb)": {"r²SCAN, whole hole": "536.0 (1.25), 538.4 (0.93)", "r²SCAN, half a hole": "534.8 (0.80), 539.1 (1.17)", "LAK, whole hole": "535.8 (1.22), 538.3 (0.91)"}, "edge_eV": {"r²SCAN, whole hole": 532.77, "r²SCAN, half a hole": 532.83, "LAK, whole hole": 532.8}, "mean_energy_eV": {"r²SCAN, whole hole": 538.95, "r²SCAN, half a hole": 539.53, "LAK, whole hole": 538.92}}, "change_from_the_perfect_film_eV": {"edge": {"r²SCAN, whole hole": 1.63, "r²SCAN, half a hole": 1.71, "LAK, whole hole": 1.78}, "mean energy": {"r²SCAN, whole hole": 0.67, "r²SCAN, half a hole": 1.11, "LAK, whole hole": 0.7}}, "run_times": ["r²SCAN ground state, with core levels and field gradients, in VASP, 2 runs (168 to 169 atoms): 685 to 1,091 s each on 16 vCPUs (AMD EPYC).", "r²SCAN single point with a core hole, and its absorption at that density, in VASP, 2 runs (168 to 169 atoms): 2,702 to 3,807 s each on 16 vCPUs (AMD EPYC).", "r²SCAN single point with half a core hole, and its absorption at that density, in VASP, 2 runs (168 to 169 atoms): 2,617 to 2,660 s each on 16 vCPUs (AMD EPYC, Intel Xeon).", "LAK single point with a core hole, and its absorption at that density, in VASP, 2 runs (168 to 169 atoms): 2,315 to 3,629 s each on 16 vCPUs (AMD EPYC, Intel Xeon).", "LAK ground state, with core levels and field gradients, in VASP, 2 runs (168 to 169 atoms): 677 to 886 s each on 16 vCPUs (AMD EPYC, Intel Xeon)."]}